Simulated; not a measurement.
{"formula": "Cs6AgCl5", "space_group": "C2/m", "property": "relaxed structure and formation energy", "method": {"name": "r²SCAN+rVV10", "program": "dft"}, "notes": ["A learned potential took the relaxation's first steps, and DFT finished it. No distortion of lower symmetry was looked for, except any that an order of spins or orbitals brings, so the crystal may be unstable against one.", "The hull is built from a list of measured and predicted phases of these elements, in the same method. Most of those were relaxed by a learned potential and then loosely by DFT, which in a few left the potential's cell as it was.", "In our tests the cohesive energies of 22 transition metals missed by 0.4 eV per atom on average, and a compound carries its elements' errors in proportion.", "A label such as Cs1 counts that element's sites, in the structure's order.", "The formation energy is relative to bcc Cs, fcc Ag and Cl₂ molecules.", "Our list of phases has no other structure of this formula, so none was compared.", "r²SCAN+rVV10 puts Cu's and Ag's filled d levels too high, so such a compound's gap is typically 1 to 2 eV too narrow, and can close."], "structure": {"cell": {"a": 8.575, "b": 14.856, "c": 8.573, "beta": 109.52}, "sites": [["Cs", "4i", 0.2607, 0, 0.7448], ["Cs", "8j", 0.241, 0.327, 0.7432], ["Ag", "2a", 0, 0, 0], ["Cl", "2d", 0, 0.5, 0.5], ["Cl", "4g", 0, 0.3322, 0], ["Cl", "4h", 0, 0.1621, 0.5]], "relaxed_in": "r²SCAN+rVV10", "before_relaxation": {"source": "a calculated one from the Alexandria database", "space_group": "C2/m", "cell": {"a": 8.801, "b": 15.221, "c": 8.786, "beta": 109.52}, "sites": [["Cs", "4i", 0.2602, 0, 0.7419], ["Cs", "8j", 0.2413, 0.3266, 0.7444], ["Ag", "2a", 0, 0, 0], ["Cl", "2d", 0, 0.5, 0.5], ["Cl", "4g", 0, 0.3326, 0], ["Cl", "4h", 0, 0.1645, 0.5]]}}, "values": {"formation_energy_eV_per_atom": -1.871, "energy_above_hull_meV_per_atom": 80, "cohesive_energy_eV_per_atom": 3.07, "band_gap_eV": 2.85, "gap_is_direct": false, "least_direct_gap_eV": 2.88, "density_g_per_cm3": 3.49, "volume_Å3_per_atom": 42.9, "magnetic_order": "none", "dimensions_of_bonding": 3, "is_polar": false, "nearest_neighbours_Å": {"Cs–Cl": 3.39, "Cs–Ag": 3.61}, "neighbours": {"Cs1": "5 Cl (1 at 3.39, 2 at 3.47 and 2 at 3.49 Å) and 1 Ag at 3.61 Å", "Cs2": "5 Cl at 3.43 to 3.52 Å and 1 Ag at 3.62 Å", "Ag": "6 Cs (2 at 3.61 and 4 at 3.62 Å) [octahedron]", "Cl1": "6 Cs (2 at 3.39 and 4 at 3.51 Å)", "Cl2": "6 Cs (2 at 3.48 and 4 at 3.49 Å)", "Cl3": "6 Cs (2 at 3.43, 2 at 3.47 and 2 at 3.52 Å)"}, "lowest_mixture_of_other_formulas": [{"formula": "CsCl", "space_group": "Pm-3m", "share_of_atoms": 0.833, "formation_energy_eV_per_atom": -2.341, "structure_is_from": "the Materials Project"}, {"formula": "Ag", "share_of_atoms": 0.083}, {"formula": "Cs", "share_of_atoms": 0.083}], "energy_above_that_mixture_meV_per_atom": 80}, "notes_on_the_results": {"notes": ["The relaxed crystal is itself among the listed phases, one from Alexandria.", "No moments survive from a start with parallel spins.", "The band gap is indirect, from a point near k = (0.38, 0.99, −0.2) to the zone-boundary point k = (0, 0, 0.5). The least direct gap lies at the zone-boundary point k = (0, 0, 0.5). Here k is in the reciprocal axes of the conventional cell."], "on_the_method": {"known_error": "On compounds with a large volume per atom in our tests, it missed measured formation enthalpies by 0.06 eV per atom and volumes by 1.7% on average. Its competing phases and elements may have used any of our builds. Put on one zero, their energies agreed within 0.13 meV per atom in nine of ten, but about one magnetic run in fifty ended in another state."}}, "run_times": {"relaxation_and_ground_state": ["The learned potential PET-MAD, first guess at the structure, which DFT may not use (12 atoms): 13 s on 4 vCPUs (AMD EPYC).", "r²SCAN+rVV10 single point (12 atoms, 3×3×3 k-mesh, spin-polarised): 6 s on 16 vCPUs (Intel Xeon).", "r²SCAN+rVV10 relaxation, 2 runs (12 atoms): 12 s (100 k-points, 2 steps) and 21 s (3×3×3 k-mesh, 6 steps) on 16 vCPUs (Intel Xeon).", "r²SCAN+rVV10 single point with band energies, 3 runs (12 atoms, 3×3×3 k-mesh): from 10 s (bands at 17 k-points) to 14 s (bands at 76 k-points) on 16 vCPUs, summing to 36 s.", "Together these used 21 vCPU-minutes."]}}